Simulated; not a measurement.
{"material": "Sc₂Pt on O-terminated diamond(111)", "family": "contacts to diamond", "design": {"semiconductor": "diamond", "face": "(111)", "contact": "Sc2Pt", "termination": "O"}, "name": "Sc₂Pt on O-terminated diamond(111)", "semiconductor": "diamond", "semiconductor_face": "(111)", "contact": "Sc2Pt", "contact_structure": "relaxed from COD 2106085", "contact_space_group": "Pnma", "spin": "none, so any magnetic order is left out", "terminating_element": "O", "segregated_element": null, "method": "Periodic cells of alternating semiconductor and contact, each with two interfaces and its own orientation of the contact, which takes the strain. The learned potential PET-MAD chose each cell's endings and arrangement. Our DFT code then relaxed all but the semiconductor's middle in r²SCAN (PAW, 480 eV). A barrier joins r²SCAN's Fermi level to the bulk's HSE06 band edges through the electrostatic potential in that middle, with spin–orbit coupling in the valence edge. It and the interface energy are means of the cell's two interfaces. The interface energy is against the bulk semiconductor and the strained contact, whose strain energy is the learned potential's, at the chemical potentials given, which are in the middle of any range that is left free, and against the pure element for any added atoms. That with no reservoir has each cell at the potentials that favour it least, of those that the two crystals allow. A relaxation has settled once its forces are under 0.12 eV/Å and the next step promises under 0.03 eV, or once they are under 0.35 eV/Å and two steps have gained under 0.03 eV.", "check_against_measurements": {"summary": "This method failed its comparison with measurements on such contacts. Against published hole barriers of 38 contacts on bare or terminated diamond, it was 0.62 eV off (root mean square), and 0.31 eV too high on average. The difference between two contacts or terminations was 0.66 eV off, which ties with the 0.67 eV of predicting none. Compounds and interface energies are unchecked. That comparison came before terminated faces were made to keep their order, and a rerun of most of those cases was no better. The calculated gap is 5.30 eV, against a measured 5.47 (as quoted by Baumann and Nemanich, Journal of Applied Physics 83, 2072, 1998). So these values are this method's, and aren't known to be a real contact's.", "properties": {}}, "notes": ["with one cell, the barrier is that of the arrangement found, and another search could give a different one", "the interface energy includes the added atoms' binding, against their own gas or crystal, so it can be negative", "every interface is clean and at 0 K; the search lets the outer 3 to 4 Å of each crystal mix, which for a reactive metal can take up most or all of the contact, as that may be only 11 Å thick", "the search is short and can miss the lowest arrangement, and the barriers have no image lowering or band bending", "the k-mesh is shifted to leave out the zone's centre, so states at a band's very edge aren't sampled; a negative barrier means that the Fermi level lies in the band, and its size is rough", "VASP supplied the band edges' small steps from the k-mesh to the true extrema, and the spin–orbit shift", "each face has one terminating atom for each of its outer atoms, and the search favoured arrangements that keep that layer on it under the contact"], "electron_barrier_eV": 4.28, "hole_barrier_eV": 1.01, "hse06_band_gap_eV": 5.3, "interface_energy_J_per_m2": -6.51, "interface_energy_with_no_reservoir_J_per_m2": -6.51, "values_are": "means over the cells", "cells_without_a_result": 0, "barrier_standard_error_eV": 0.52, "barrier_standard_error_is": "from the 0.52 eV by which such a contact's cells usually scatter", "chemical_potentials_against_the_elements_eV": {"C": 0.0, "Sc": -0.81, "Pt": -1.61}, "cells": [{"contact_face": "(101)", "contact_strains_percent": [-3.0, -4.5], "area_angstrom2": 43.9, "formula": "C160O16Pt12Sc24", "electron_barrier_eV": 4.28, "hole_barrier_eV": 1.01, "interface_energy_J_per_m2": -6.51, "k_mesh": [6, 4, 1], "largest_force_eV_per_angstrom": 0.205, "relaxation_settled": true, "thickest_mixed_layer_angstrom": 0.0, "contact_atoms": 36, "contact_atoms_over_3.6_angstrom_from_the_semiconductors": 28, "structure_from_the_learned_potential": {"lattice_angstrom": [[0.0, 4.361, 0.0], [-10.071, 0.0, 0.0], [-1.999, 0.83, 38.883]], "species": ["Sc", "Sc", "Pt", "Pt", "Pt", "Sc", "Sc", "Sc", "Sc", "O", "O", "O", "O", "O", "O", "O", "O", "C", "C", "C", "C", "C", "C", "C", "C", "C", "C", "C", "C", "C", "C", "C", "C", "C", "C", "C", "C", "C", "C", "C", "C", "C", "C", "C", "C", "C", "C", "C", "C", "C", "C", "C", "C", "C", "C", "C", "C", "C", "C", "C", "C", "C", "C", "C", "C", "C", "C", "C", "C", "C", "C", "C", "C", "C", "C", "C", "C", "C", "C", "C", "C", "C", "C", "C", "C", "C", "C", "C", "C", "C", "C", "C", "C", "C", "C", "C", "C", "C", "C", "C", "C", "C", "C", "C", "C", "C", "C", "C", "C", "C", "C", "C", "C", "C", "C", "C", "C", "C", "C", "C", "C", "C", "C", "C", "C", "C", "C", "C", "C", "C", "C", "C", "C", "C", "C", "C", "C", "C", "C", "C", "C", "C", "C", "C", "C", "C", "C", "C", "C", "C", "C", "C", "C", "C", "C", "C", "C", "C", "C", "C", "C", "C", "C", "C", "C", "C", "C", "C", "C", "C", "C", "C", "C", "C", "C", "C", "C", "O", "O", "O", "O", "O", "O", "O", "O", "Sc", "Sc", "Sc", "Sc", "Pt", "Pt", "Pt", "Sc", "Sc", "Sc", "Pt", "Sc", "Sc", "Pt", "Sc", "Sc", "Sc", "Pt", "Pt", "Sc", "Sc", "Sc", "Pt", "Sc", "Sc", "Pt", "Sc"], "cartesian_positions_angstrom": [[-9.999, 3.22, -16.541], [-4.595, 1.03, -15.999], [-2.744, 3.199, -15.681], [-9.965, 1.031, -15.078], [-7.77, 3.318, -15.042], [-2.435, 1.248, -13.214], [-5.083, 3.12, -13.184], [-7.631, 1.209, -13.172], [-10.026, 3.165, -13.178], [-3.772, 2.178, -11.993], [-6.312, 2.171, -11.956], [-1.253, 2.196, -11.957], [-8.816, 2.187, -11.92], [-2.514, 4.321, -11.912], [-5.042, 0.055, -11.902], [-10.065, 0.083, -11.87], [-7.55, 4.295, -11.863], [-3.773, 2.176, -10.573], [-6.3, 2.176, -10.547], [-1.256, 2.19, -10.551], [-2.513, 4.352, -10.537], [-5.034, 0.01, -10.527], [-8.812, 2.185, -10.526], [-10.07, 0.023, -10.506], [-7.553, 4.345, -10.503], [-5.033, 2.902, -10.038], [-3.774, 0.725, -10.024], [-2.519, 2.906, -10.032], [-10.071, 2.914, -10.014], [-6.293, 0.726, -10.003], [-1.261, 0.737, -10.011], [-7.554, 2.902, -9.996], [-8.81, 0.731, -9.988], [-5.032, 2.902, -8.489], [-3.77, 0.731, -8.483], [-2.519, 2.908, -8.488], [-6.291, 0.729, -8.47], [-0.002, 2.908, -8.479], [-1.264, 0.73, -8.478], [-7.552, 2.9, -8.466], [-8.813, 0.731, -8.463], [-3.777, 3.634, -7.971], [-5.03, 1.452, -7.962], [-1.26, 3.633, -7.964], [-6.29, 3.63, -7.964], [-2.516, 1.458, -7.962], [-8.813, 3.633, -7.957], [-0.005, 1.456, -7.955], [-7.552, 1.452, -7.949], [-3.774, 3.635, -6.424], [-5.034, 1.452, -6.42], [-8.815, 3.631, -6.418], [-6.293, 3.635, -6.422], [-1.259, 3.635, -6.423], [-2.518, 1.454, -6.421], [-0.002, 1.457, -6.418], [-7.55, 1.452, -6.415], [-5.033, 4.358, -5.911], [-2.516, -0.0, -5.906], [-3.776, 2.181, -5.908], [-0.001, 4.364, -5.906], [-1.26, 2.183, -5.906], [-6.292, 2.182, -5.907], [-8.811, 2.179, -5.902], [-7.554, 4.36, -5.906], [-6.292, 2.18, -4.368], [0.001, 4.36, -4.367], [-8.81, 2.184, -4.365], [-5.033, 0.001, -4.37], [-1.26, 2.18, -4.368], [-3.778, 2.182, -4.368], [-7.554, 4.363, -4.367], [-2.519, -0.0, -4.365], [-3.778, 0.728, -3.855], [-5.036, 2.91, -3.854], [-1.259, 0.725, -3.855], [-2.517, 2.906, -3.854], [-8.813, 0.73, -3.854], [-0.001, 2.907, -3.854], [-6.292, 0.725, -3.856], [-7.55, 2.91, -3.853], [-3.777, 0.727, -2.313], [-5.036, 2.907, -2.313], [-1.259, 0.727, -2.313], [-2.518, 2.907, -2.313], [-8.812, 0.727, -2.313], [0.0, 2.907, -2.313], [-6.294, 0.727, -2.313], [-7.553, 2.907, -2.313], [-2.518, 1.454, -1.799], [-3.777, 3.634, -1.799], [0.0, 1.454, -1.799], [-1.259, 3.634, -1.799], [-7.553, 1.454, -1.799], [-8.812, 3.634, -1.799], [-5.036, 1.454, -1.799], [-6.294, 3.634, -1.799], [-2.518, 1.454, -0.257], [-3.777, 3.634, -0.257], [0.0, 1.454, -0.257], [-1.259, 3.634, -0.257], [-7.553, 1.454, -0.257], [-8.812, 3.634, -0.257], [-5.036, 1.454, -0.257], [-6.294, 3.634, -0.257], [-1.259, 2.18, 0.257], [-2.518, 4.361, 0.257], [-8.812, 2.18, 0.257], [0.0, 4.361, 0.257], [-6.294, 2.18, 0.257], [-7.553, 4.361, 0.257], [-3.777, 2.18, 0.257], [-5.036, 4.361, 0.257], [-1.259, 2.18, 1.799], [-2.518, 4.361, 1.799], [-8.812, 2.18, 1.799], [0.0, 4.361, 1.799], [-6.294, 2.18, 1.799], [-7.553, 4.361, 1.799], [-3.777, 2.18, 1.799], [-5.036, 4.361, 1.799], [0.0, 2.907, 2.313], [-1.259, 0.727, 2.313], [-7.553, 2.907, 2.313], [-8.812, 0.727, 2.313], [-5.036, 2.907, 2.313], [-6.294, 0.727, 2.313], [-2.518, 2.907, 2.313], [-3.777, 0.727, 2.313], [0.004, 2.909, 3.853], [-1.261, 0.725, 3.854], [-7.55, 2.904, 3.853], [-8.811, 0.729, 3.853], [-5.038, 2.908, 3.855], [-6.294, 0.729, 3.855], [-2.522, 2.91, 3.857], [-3.777, 0.73, 3.858], [-8.806, 3.637, 4.36], [-7.551, 1.454, 4.367], [-1.258, 3.632, 4.365], [-10.072, 1.455, 4.363], [-6.294, 3.636, 4.368], [-5.036, 1.454, 4.373], [-2.519, 1.454, 4.374], [-3.783, 3.634, 4.372], [-8.807, 3.635, 5.891], [-7.552, 1.456, 5.9], [-1.262, 3.631, 5.901], [-0.0, 1.456, 5.896], [-6.295, 3.628, 5.911], [-2.521, 1.447, 5.917], [-3.781, 3.631, 5.916], [-5.03, 1.45, 5.92], [-8.809, 2.186, 6.403], [0.005, 0.001, 6.401], [-7.556, 0.005, 6.415], [-6.293, 2.175, 6.429], [-1.259, 2.18, 6.416], [-2.522, 4.349, 6.427], [-5.038, 4.353, 6.437], [-3.774, 2.177, 6.443], [-10.069, 0.006, 7.929], [-8.811, 2.194, 7.932], [-7.56, 0.008, 7.951], [-1.256, 2.174, 7.952], [-6.302, 2.177, 7.973], [-2.522, 4.338, 7.966], [-5.038, 4.343, 7.984], [-3.772, 2.165, 7.998], [-1.264, 0.703, 8.443], [-10.056, 2.922, 8.447], [-8.822, 0.763, 8.46], [-7.567, 2.924, 8.474], [-6.301, 0.712, 8.476], [-2.494, 2.883, 8.514], [-5.045, 2.884, 8.513], [-3.776, 0.701, 8.524], [-1.267, 0.643, 9.804], [-10.006, 2.983, 9.839], [-8.853, 0.844, 9.848], [-6.341, 0.678, 9.843], [-7.606, 2.959, 9.874], [-3.77, 0.671, 9.905], [-2.433, 2.86, 9.924], [-5.075, 2.836, 9.918], [-0.849, 1.86, 11.085], [-3.711, 2.12, 11.141], [-6.559, 1.959, 11.159], [-8.819, 3.928, 11.174], [-5.237, 4.221, 12.355], [-1.173, 4.057, 12.911], [-8.958, 1.889, 13.52], [-7.025, 4.078, 14.013], [-1.573, 1.887, 14.304], [-3.716, 4.078, 14.374], [-5.258, 1.912, 14.67], [-9.762, 4.067, 15.162], [-7.601, 1.892, 16.104], [-2.029, 4.073, 16.567], [-3.618, 1.894, 16.775], [-5.693, 4.068, 17.351], [-0.517, 1.893, 17.538], [-8.348, 4.07, 17.503], [-5.028, 1.88, 19.117], [-2.884, 4.069, 19.162], [-7.675, 1.889, 19.392], [-9.854, 4.075, 19.776], [-1.381, 1.894, 20.212], [-5.7, 4.055, 20.616], [-3.782, 1.873, 21.707], [-8.045, 4.063, 21.682], [-9.643, 1.913, 22.23]]}, "structure_relaxed_in_r2scan": {"lattice_angstrom": [[0.0, 4.361, 0.0], [-10.071, 0.0, 0.0], [-1.858, 0.809, 39.061]], "species": ["Sc", "Sc", "Pt", "Pt", "Pt", "Sc", "Sc", "Sc", "Sc", "O", "O", "O", "O", "O", "O", "O", "O", "C", "C", "C", "C", "C", "C", "C", "C", "C", "C", "C", "C", "C", "C", "C", "C", "C", "C", "C", "C", "C", "C", "C", "C", "C", "C", "C", "C", "C", "C", "C", "C", "C", "C", "C", "C", "C", "C", "C", "C", "C", "C", "C", "C", "C", "C", "C", "C", "C", "C", "C", "C", "C", "C", "C", "C", "C", "C", "C", "C", "C", "C", "C", "C", "C", "C", "C", "C", "C", "C", "C", "C", "C", "C", "C", "C", "C", "C", "C", "C", "C", "C", "C", "C", "C", "C", "C", "C", "C", "C", "C", "C", "C", "C", "C", "C", "C", "C", "C", "C", "C", "C", "C", "C", "C", "C", "C", "C", "C", "C", "C", "C", "C", "C", "C", "C", "C", "C", "C", "C", "C", "C", "C", "C", "C", "C", "C", "C", "C", "C", "C", "C", "C", "C", "C", "C", "C", "C", "C", "C", "C", "C", "C", "C", "C", "C", "C", "C", "C", "C", "C", "C", "C", "C", "C", "C", "C", "C", "C", "C", "O", "O", "O", "O", "O", "O", "O", "O", "Sc", "Sc", "Sc", "Sc", "Pt", "Pt", "Pt", "Sc", "Sc", "Sc", "Pt", "Sc", "Sc", "Pt", "Sc", "Sc", "Sc", "Pt", "Pt", "Sc", "Sc", "Sc", "Pt", "Sc", "Sc", "Pt", "Sc"], "cartesian_positions_angstrom": [[-10.094, 3.215, -16.494], [-4.912, 1.024, -16.012], [-3.097, 3.198, -15.667], [-9.991, 1.027, -15.052], [-7.684, 3.296, -15.126], [-2.461, 1.261, -13.218], [-5.069, 3.102, -13.193], [-7.604, 1.22, -13.181], [-10.013, 3.146, -13.166], [-3.773, 2.179, -11.99], [-6.307, 2.165, -11.961], [-1.25, 2.193, -11.964], [-8.81, 2.177, -11.927], [-2.513, 4.324, -11.924], [-5.04, 0.054, -11.924], [-10.068, 0.074, -11.879], [-7.558, 4.298, -11.876], [-3.774, 2.178, -10.571], [-6.299, 2.175, -10.55], [-1.258, 2.185, -10.553], [-2.515, 4.351, -10.547], [-5.037, 0.011, -10.546], [-8.812, 2.18, -10.528], [-10.07, 0.018, -10.515], [-7.556, 4.347, -10.514], [-5.034, 2.905, -10.045], [-3.776, 0.728, -10.033], [-2.519, 2.904, -10.035], [-10.072, 2.91, -10.02], [-6.294, 0.726, -10.016], [-1.261, 0.733, -10.016], [-7.553, 2.9, -10.008], [-8.812, 0.73, -9.996], [-5.032, 2.901, -8.492], [-3.774, 0.73, -8.487], [-2.521, 2.902, -8.487], [-6.294, 0.726, -8.478], [-0.002, 2.906, -8.479], [-1.26, 0.729, -8.477], [-7.548, 2.899, -8.472], [-8.811, 0.725, -8.466], [-3.777, 3.634, -7.975], [-5.035, 1.45, -7.967], [-1.263, 3.632, -7.968], [-6.288, 3.63, -7.966], [-2.517, 1.452, -7.965], [-8.811, 3.628, -7.96], [0.0, 1.455, -7.958], [-7.552, 1.45, -7.954], [-3.776, 3.632, -6.428], [-5.035, 1.455, -6.424], [-8.812, 3.634, -6.42], [-6.291, 3.631, -6.423], [-1.261, 3.634, -6.424], [-2.518, 1.456, -6.424], [0.001, 1.454, -6.42], [-7.553, 1.451, -6.418], [-5.034, 4.361, -5.913], [-2.52, 0.001, -5.913], [-3.776, 2.18, -5.909], [-0.001, 4.361, -5.908], [-1.258, 2.181, -5.909], [-6.295, 2.178, -5.906], [-8.811, 2.181, -5.906], [-7.55, 4.358, -5.906], [-6.292, 2.182, -4.366], [-0.002, 4.362, -4.368], [-8.812, 2.181, -4.366], [-5.035, 0.001, -4.37], [-1.259, 2.183, -4.368], [-3.776, 2.182, -4.367], [-7.553, 4.362, -4.366], [-2.518, 0.002, -4.37], [-3.777, 0.727, -3.855], [-5.034, 2.909, -3.854], [-1.26, 0.73, -3.855], [-2.518, 2.91, -3.854], [-8.814, 0.728, -3.854], [0.0, 2.909, -3.854], [-6.293, 0.728, -3.855], [-7.553, 2.908, -3.854], [-3.777, 0.727, -2.313], [-5.036, 2.907, -2.313], [-1.259, 0.727, -2.313], [-2.518, 2.907, -2.313], [-8.812, 0.727, -2.313], [0.0, 2.907, -2.313], [-6.294, 0.727, -2.313], [-7.553, 2.907, -2.313], [-2.518, 1.454, -1.799], [-3.777, 3.634, -1.799], [0.0, 1.454, -1.799], [-1.259, 3.634, -1.799], [-7.553, 1.454, -1.799], [-8.812, 3.634, -1.799], [-5.036, 1.454, -1.799], [-6.294, 3.634, -1.799], [-2.518, 1.454, -0.257], [-3.777, 3.634, -0.257], [0.0, 1.454, -0.257], [-1.259, 3.634, -0.257], [-7.553, 1.454, -0.257], [-8.812, 3.634, -0.257], [-5.036, 1.454, -0.257], [-6.294, 3.634, -0.257], [-1.259, 2.18, 0.257], [-2.518, 4.361, 0.257], [-8.812, 2.18, 0.257], [0.0, 4.361, 0.257], [-6.294, 2.18, 0.257], [-7.553, 4.361, 0.257], [-3.777, 2.18, 0.257], [-5.036, 4.361, 0.257], [-1.259, 2.18, 1.799], [-2.518, 4.361, 1.799], [-8.812, 2.18, 1.799], [0.0, 4.361, 1.799], [-6.294, 2.18, 1.799], [-7.553, 4.361, 1.799], [-3.777, 2.18, 1.799], [-5.036, 4.361, 1.799], [0.0, 2.907, 2.313], [-1.259, 0.727, 2.313], [-7.553, 2.907, 2.313], [-8.812, 0.727, 2.313], [-5.036, 2.907, 2.313], [-6.294, 0.727, 2.313], [-2.518, 2.907, 2.313], [-3.777, 0.727, 2.313], [0.001, 2.908, 3.851], [-1.264, 0.73, 3.854], [-7.553, 2.91, 3.852], [-8.811, 0.73, 3.851], [-5.034, 2.911, 3.857], [-6.292, 0.728, 3.857], [-2.517, 2.909, 3.856], [-3.781, 0.727, 3.859], [-8.811, 3.638, 4.361], [-7.55, 1.457, 4.365], [-1.258, 3.637, 4.366], [-10.072, 1.456, 4.362], [-6.294, 3.635, 4.37], [-5.036, 1.458, 4.375], [-2.523, 1.455, 4.373], [-3.776, 3.633, 4.373], [-8.81, 3.636, 5.895], [-7.546, 1.454, 5.905], [-1.26, 3.631, 5.904], [0.003, 1.456, 5.898], [-6.294, 3.634, 5.914], [-2.521, 1.45, 5.918], [-3.777, 3.63, 5.918], [-5.033, 1.447, 5.924], [-8.806, 2.185, 6.407], [0.004, 0.001, 6.404], [-7.556, 0.002, 6.418], [-6.291, 2.182, 6.431], [-1.256, 2.179, 6.419], [-2.521, 4.352, 6.429], [-5.034, 4.352, 6.441], [-3.777, 2.177, 6.443], [-10.07, 0.005, 7.933], [-8.81, 2.194, 7.94], [-7.559, 0.007, 7.957], [-1.253, 2.178, 7.957], [-6.298, 2.179, 7.976], [-2.518, 4.346, 7.972], [-5.037, 4.351, 7.994], [-3.772, 2.169, 7.998], [-1.259, 0.708, 8.453], [-10.057, 2.923, 8.452], [-8.822, 0.755, 8.46], [-7.563, 2.922, 8.475], [-6.304, 0.716, 8.491], [-2.494, 2.892, 8.509], [-5.043, 2.892, 8.512], [-3.774, 0.709, 8.53], [-1.254, 0.655, 9.813], [-10.017, 2.972, 9.849], [-8.848, 0.83, 9.847], [-6.344, 0.694, 9.861], [-7.597, 2.961, 9.878], [-3.767, 0.706, 9.913], [-2.419, 2.88, 9.915], [-5.078, 2.871, 9.918], [-0.864, 1.863, 11.102], [-3.701, 2.175, 11.136], [-6.531, 1.984, 11.172], [-8.807, 3.918, 11.165], [-5.136, 4.294, 12.35], [-1.264, 4.004, 12.924], [-8.865, 1.837, 13.604], [-6.942, 4.039, 14.015], [-1.582, 1.833, 14.348], [-3.767, 4.005, 14.487], [-5.293, 1.822, 14.971], [-9.749, 4.016, 15.086], [-7.681, 1.842, 16.189], [-1.986, 4.021, 16.617], [-3.608, 1.834, 16.962], [-5.794, 4.015, 17.471], [-0.544, 1.85, 17.598], [-8.488, 4.024, 17.573], [-4.994, 1.839, 19.311], [-2.938, 4.025, 19.336], [-7.661, 1.846, 19.519], [-9.984, 4.037, 19.841], [-1.51, 1.851, 20.417], [-5.663, 4.019, 20.803], [-3.814, 1.843, 22.099], [-8.088, 4.053, 21.583], [-9.684, 1.888, 22.327]]}}], "run_times": ["structure search with the learned potential PET-MAD, 2 runs (212 to 295 atoms): 1,640 to 2,315 s each on 16 vCPUs (AMD EPYC).", "r²SCAN relaxation in our DFT code (212 atoms): 710 s on 16 vCPUs (AMD EPYC).", "r²SCAN single point in our DFT code (212 atoms): 935 s on 16 vCPUs (AMD EPYC)."]}